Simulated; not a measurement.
{"formula": "LiSrN", "space_group": "P4_2/mmc", "property": "effective masses", "method": {"name": "r²SCAN without spin–orbit coupling or phonons, as the bare bands' conductivity masses, averaged over each edge's carriers at 300 K", "program": "The DFT code and BoltzTraP2 26.3.1"}, "notes": ["A carrier's mass is the harmonic mean over directions.", "The distance to the next band is the least at one k-point, among the states within 0.1 eV of the edge."], "caution": "Some of these results are doubtful; see the notes after them.", "values": {"electron_mass_mₑ": 0.28, "electron_masses_by_direction_mₑ": {"in the ab plane": 0.33, "along c": 0.22}, "electron_density_of_states_mass_mₑ": 0.28, "effective_density_of_conduction_states_at_300_K_per_cm3": 3.7e+18, "conduction_bottom_at": "Γ", "distance_to_the_next_conduction_band_eV": 1.54, "hole_mass_mₑ": 1.6, "hole_masses_by_direction_mₑ": {"in the ab plane": 2.9, "along c": 0.87}, "hole_density_of_states_mass_mₑ": 1.9, "effective_density_of_valence_states_at_300_K_per_cm3": 6.4e+19, "valence_top_at": "M", "distance_to_the_next_valence_band_eV": 0.29}, "structure": {"cell": {"a": 3.911, "c": 7.059}, "sites": [["Li", "2a", 0, 0, 0], ["Sr", "2f", 0.5, 0.5, 0.25], ["N", "2c", 0, 0.5, 0]], "relaxed_in": "r²SCAN", "starting_structure": "a calculated one from the Materials Project"}, "ground_state": {"method": "r²SCAN", "program": "dft", "energy_above_hull_meV_per_atom": 0, "magnetic_order": "none"}, "notes_on_the_results": {"notes": ["The gap of these bands, 0.63 eV, is well under HSE06's with spin–orbit coupling, 1.13, so a light band's mass is probably too light.", "The remaining notes are on the crystal's structure and ground state.", "At its size, the gap in r²SCAN is typically 20 to 40% too narrow, by our tests, and can be under half the real one."], "on_the_method": {"known_error": "These bands' gap is far from HSE06's, which our tests don't cover, and a light band's mass can then be off by a factor of two or more."}}, "run_times": {"this_property": ["r²SCAN single point with band energies, 6 runs (6 atoms, 192 k-points): from 6 s (bands at 42 k-points) to 10 s (bands at 320 k-points) on 4 vCPUs, summing to 52 s.", "BoltzTraP2, band interpolation and Boltzmann transport (6 atoms, 4 bands, 272 irreducible k-points): 17 s on 4 vCPUs (AMD EPYC).", "Together these used 4.6 vCPU-minutes."]}}